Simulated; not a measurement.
{"formula": "Y2MgMnO6", "space_group": "P2_1/c", "property": "phonon spectrum", "method": {"name": "harmonic phonons by finite displacements in r²SCAN+U", "program": "The DFT code for the forces and phonopy 4.13 for the interpolation, with our own scripts for the force constants and sums", "known_error": "In our tests of r²SCAN on magnetic insulators, mostly with a U, the highest optical frequency at Γ, without any longitudinal shift, was typically 1% from the measured one and at worst 35% (17 crystals), and the entropy, which lacks the spins' part, up to 22% too low (4)."}, "notes": ["The force constants are from frozen waves at 8 distinct wavevectors, on a superlattice that is at least 10 Å across.", "The LO–TO splitting is from Born charges and ε∞ found by perturbation theory with PBEsol+U, on the crystal as relaxed in PBEsol+U, with a U of 3.9 eV on Mn, so the longitudinal modes and the highest frequency are less sure than the rest.", "The optical frequencies at Γ are without the shift of the longitudinal modes.", "The sums over the modes are given whether or not the crystal survives to each temperature, and leave out anharmonicity, thermal expansion and the spins' part.", "An instability between the calculated wavevectors could be missed, as could a weak one to a uniform strain.", "The Debye temperature is that of a Debye spectrum with the same mean frequency, and can lie far from the usual one, which rests on the sound waves.", "The dispersion's lines are in the reciprocal axes of the conventional cell, and run from Γ up to the wave that doubles the primitive cell. A point with * is interpolated, which is least sure for the lowest branches, and can make a real mode imaginary. At ζ = 0 the longitudinal modes have their shift for that direction.", "Wavevectors q are in the reciprocal axes of the conventional cell.", "The remaining notes are on the crystal's structure and ground state.", "In our tests on oxides, the gap in r²SCAN with a U missed measured ones by 0.5 eV on average, and was about as often too wide as too narrow.", "r²SCAN+U can choose the wrong magnetic order, or give one to a crystal that really has none."], "caution": "The crystal's structure or ground state is in some doubt; see the notes after the results.", "values": {"has_imaginary_modes": false, "highest_frequency_cm-1": 695, "optical_frequencies_at_gamma_cm-1": [113, 146, 148, 150, 166, 172, 178, 191, 192, 205, 213, 216, 223, 242, 260, 267, 275, 308, 310, 312, 312, 342, 347, 348, 348, 353, 375, 377, 379, 393, 398, 417, 423, 426, 438, 448, 451, 467, 471, 487, 491, 495, 519, 520, 523, 532, 533, 549, 556, 562, 581, 581, 594, 624, 632, 671, 684], "highest_longitudinal_frequency_at_gamma_cm-1": 688, "frequencies_at_zone_boundary_cm-1": {"q = (0, 0, 1/2)": [88, 88, 100, 100, 131, 131, 152, 152, 171, 171, 190, 190, 206, 206, 229, 229, 262, 262, 280, 280, 297, 297, 320, 320, 332, 332, 350, 350, 370, 370, 389, 389, 404, 404, 419, 419, 426, 426, 449, 449, 484, 484, 489, 489, 520, 520, 523, 523, 540, 540, 556, 556, 568, 568, 585, 585, 679, 679, 689, 689], "q = (1/2, 1/2, 1/2)": [102, 102, 126, 126, 126, 126, 142, 142, 157, 157, 198, 198, 210, 210, 239, 239, 252, 252, 266, 266, 290, 290, 317, 317, 325, 325, 348, 348, 352, 352, 395, 395, 413, 413, 423, 423, 437, 437, 447, 447, 475, 475, 488, 488, 504, 504, 510, 510, 561, 561, 572, 572, 587, 587, 628, 628, 631, 631, 675, 675], "q = (0, 1/2, 1/2)": [108, 108, 110, 110, 128, 128, 140, 140, 172, 172, 180, 180, 228, 228, 242, 242, 255, 255, 276, 276, 290, 290, 322, 322, 331, 331, 336, 336, 373, 373, 384, 384, 404, 404, 421, 421, 448, 448, 449, 449, 474, 474, 477, 477, 507, 507, 527, 527, 553, 553, 555, 555, 569, 569, 575, 575, 692, 692, 692, 692], "q = (0, 1/2, 0)": [110, 110, 122, 122, 143, 143, 152, 152, 166, 166, 168, 168, 196, 196, 249, 249, 252, 252, 268, 268, 304, 304, 322, 322, 334, 334, 336, 336, 353, 353, 396, 396, 409, 409, 421, 421, 449, 449, 453, 453, 472, 472, 478, 478, 511, 511, 528, 528, 544, 544, 562, 562, 572, 572, 600, 600, 677, 677, 684, 684], "q = (1/2, 1/2, 0)": [110, 110, 119, 119, 126, 126, 136, 136, 171, 171, 174, 174, 242, 242, 245, 245, 254, 254, 256, 256, 283, 283, 309, 309, 335, 335, 343, 343, 357, 357, 389, 389, 420, 420, 428, 428, 436, 436, 449, 449, 467, 467, 479, 479, 506, 506, 514, 514, 550, 550, 563, 563, 596, 596, 608, 608, 654, 654, 684, 684], "q = (1/2, 0, 1/2)": [115, 115, 120, 120, 122, 122, 146, 146, 157, 157, 189, 189, 210, 210, 246, 246, 253, 253, 263, 263, 298, 298, 310, 310, 329, 329, 359, 359, 377, 377, 383, 383, 390, 390, 418, 418, 435, 435, 459, 459, 470, 470, 486, 486, 498, 498, 517, 517, 552, 552, 553, 553, 588, 588, 602, 602, 675, 675, 688, 688], "q = (1/2, 0, 0)": [117, 117, 124, 124, 133, 133, 141, 142, 152, 154, 159, 176, 230, 231, 238, 239, 247, 263, 275, 278, 281, 303, 316, 319, 328, 330, 338, 349, 368, 379, 384, 386, 394, 404, 404, 411, 443, 444, 444, 463, 471, 473, 482, 483, 484, 505, 525, 535, 541, 546, 562, 563, 574, 577, 580, 598, 681, 691, 691, 695]}, "dispersion_cm-1": {"(ζ, 0, 0)": {"ζ = 0": [0, 0, 0, 113, 146, 148, 150, 167, 172, 178, 192, 192, 205, 216, 222, 242, 260, 261, 267, 275, 308, 310, 312, 312, 347, 348, 349, 353, 355, 376, 379, 391, 395, 398, 417, 423, 426, 438, 451, 457, 471, 487, 491, 495, 519, 520, 523, 532, 533, 549, 551, 556, 562, 581, 581, 624, 632, 671, 682, 684], "ζ = 1/4*": [80, 87, 112, 132, 135, 136, 143, 153, 160, 165, 176, 196, 205, 225, 230, 239, 242, 250, 264, 269, 294, 312, 314, 318, 332, 340, 356, 363, 365, 384, 384, 387, 393, 399, 411, 421, 429, 433, 446, 457, 471, 483, 486, 492, 497, 511, 520, 529, 548, 549, 556, 560, 570, 573, 582, 605, 663, 683, 687, 689], "ζ = 1/2": [117, 117, 124, 124, 133, 133, 141, 142, 152, 154, 159, 176, 230, 231, 238, 239, 247, 263, 275, 278, 281, 303, 316, 319, 328, 330, 338, 349, 368, 379, 384, 386, 394, 404, 404, 411, 443, 444, 444, 463, 471, 473, 482, 483, 484, 505, 525, 535, 541, 546, 562, 563, 574, 577, 580, 598, 681, 691, 691, 695]}, "(0, ζ, 0)": {"ζ = 0": [0, 0, 0, 114, 146, 148, 151, 166, 172, 178, 191, 192, 205, 213, 216, 223, 260, 261, 273, 275, 308, 310, 312, 329, 342, 348, 348, 349, 353, 375, 377, 383, 393, 409, 417, 423, 426, 448, 451, 467, 471, 474, 491, 495, 511, 520, 523, 532, 533, 539, 549, 556, 580, 581, 594, 622, 632, 671, 684, 684], "ζ = 1/4*": [63, 70, 99, 118, 141, 146, 153, 164, 164, 173, 174, 191, 197, 207, 227, 239, 251, 259, 265, 270, 303, 307, 320, 329, 335, 338, 346, 349, 350, 367, 384, 395, 406, 407, 415, 419, 433, 448, 453, 458, 466, 481, 485, 487, 511, 514, 528, 530, 538, 539, 550, 566, 573, 579, 589, 616, 652, 677, 685, 686], "ζ = 1/2": [110, 110, 122, 122, 143, 143, 152, 152, 166, 166, 168, 168, 196, 196, 249, 249, 252, 252, 268, 268, 304, 304, 322, 322, 334, 334, 336, 336, 353, 353, 396, 396, 409, 409, 421, 421, 449, 449, 453, 453, 472, 472, 478, 478, 511, 511, 528, 528, 544, 544, 562, 562, 572, 572, 600, 600, 677, 677, 684, 684]}, "(0, 0, ζ)": {"ζ = 0": [0, 0, 0, 113, 146, 148, 150, 166, 172, 178, 192, 205, 209, 216, 217, 242, 253, 260, 267, 275, 308, 310, 312, 312, 344, 347, 349, 351, 353, 377, 379, 390, 398, 398, 417, 423, 426, 438, 451, 467, 471, 487, 491, 495, 512, 519, 520, 527, 532, 533, 551, 556, 562, 581, 588, 624, 632, 671, 684, 687], "ζ = 1/4*": [47, 53, 80, 113, 135, 139, 147, 161, 170, 178, 186, 205, 207, 209, 220, 241, 258, 259, 275, 278, 296, 306, 309, 326, 337, 340, 341, 356, 360, 376, 383, 395, 399, 400, 417, 421, 426, 438, 441, 460, 478, 487, 487, 493, 518, 520, 521, 523, 532, 545, 551, 554, 561, 579, 586, 598, 661, 678, 684, 690], "ζ = 1/2": [88, 88, 100, 100, 131, 131, 152, 152, 171, 171, 190, 190, 206, 206, 229, 229, 262, 262, 280, 280, 297, 297, 320, 320, 332, 332, 350, 350, 370, 370, 389, 389, 404, 404, 419, 419, 426, 426, 449, 449, 484, 484, 489, 489, 520, 520, 523, 523, 540, 540, 556, 556, 568, 568, 585, 585, 679, 679, 689, 689]}}, "density_of_states": {"bin_width_cm-1": 40, "percent_of_modes": [0, 1, 4, 9, 6, 5, 8, 5, 9, 7, 8, 8, 8, 7, 7, 1, 3, 4]}, "mean_frequency_cm-1": 373, "mean_frequency_by_element_cm-1": {"Y": 183, "Mg": 359, "Mn": 356, "O": 442}, "debye_temperature_of_the_mean_frequency_K": 716, "widest_gap_cm-1": 0, "zero_point_energy_meV_per_atom": 69.4, "vibrational_free_energy_meV_per_atom": {"50 K": 69, "100 K": 68, "200 K": 61, "298 K": 48, "600 K": -31, "1000 K": -190}, "vibrational_entropy_J_per_K_mol_atoms": {"50 K": 0.6, "100 K": 3.2, "200 K": 10.3, "298 K": 16.9, "600 K": 31.8, "1000 K": 43.9}, "isochoric_heat_capacity_J_per_K_mol_atoms": {"50 K": 1.8, "100 K": 6.3, "200 K": 14.4, "298 K": 18.8, "600 K": 23.1, "1000 K": 24.2}, "isochoric_specific_heat_at_298_K_J_per_g_K": 0.532, "mean_on_site_force_constant_N_per_m": {"Y": 222, "Mg": 199, "Mn": 485, "O": 204}, "rms_displacement_along_one_axis_at_298_K_Å": {"Y": 0.065, "Mg": 0.065, "Mn": 0.052, "O": 0.072}, "rms_displacement_along_one_axis_at_0_K_Å": {"Y": 0.035, "Mg": 0.047, "Mn": 0.033, "O": 0.053}, "rms_displacement_by_axis_at_298_K_Å": {"Y": {"a": 0.066, "b": 0.061, "c": 0.066}, "Mg": {"a": 0.066, "b": 0.066, "c": 0.062}, "Mn": {"a": 0.052, "b": 0.052, "c": 0.052}, "O": {"a": 0.072, "b": 0.07, "c": 0.072}}}, "structure": {"cell": {"a": 5.242, "b": 5.521, "c": 9.165, "beta": 124.85}, "sites": [["Y", "4e", 0.2319, 0.0665, 0.7488], ["Mg", "2a", 0, 0, 0], ["Mn", "2d", 0.5, 0, 0.5], ["O", "4e", 0.1545, 0.1888, 0.4489], ["O", "4e", 0.2595, 0.7093, 0.444], ["O", "4e", 0.3629, 0.0355, 0.2594]], "relaxed_in": "r²SCAN+U (U = 1.7 eV on Mn)", "starting_structure": "a calculated one from the Alexandria database"}, "ground_state": {"method": "r²SCAN+U", "program": "dft", "energy_above_hull_meV_per_atom": 0, "magnetic_order": "ferromagnetic", "kind_of_order_is_decided_in_this_method": false}, "notes_on_the_results": {"notes": ["The zone's boundary is listed only where a wave doubles the cell. The softest mode there has 59% of its kinetic energy on Y, 24% on O and 12% on Mn, and moves the atoms mostly along a.", "The spectrum has no gap wider than 6 cm⁻¹.", "The forces are those of its calculated ferromagnetic order at 0 K.", "The remaining notes are on the crystal's structure and ground state.", "The magnetic order is undecided, since the lowest states are too close to rank with confidence.", "The gap depends on the order: in r²SCAN+U and on the same k-points, another state, with opposed spins and no net moment, has a gap that is 0.16 eV wider."]}, "run_times": {"this_property": ["r²SCAN+U single point, 145 runs (spin-polarised): from 14 s (20 atoms, 96 k-points) to 64 s (40 atoms, 48 k-points) on 16 vCPUs (AMD EPYC), summing to 99 min.", "PBEsol+U single point (20 atoms, 48 k-points, spin-polarised): 17 s on 4 vCPUs (AMD EPYC).", "PBEsol+U single point (20 atoms, 200 k-points, spin-polarised): 12 s on 16 vCPUs (AMD EPYC).", "PBEsol+U relaxation (20 atoms, 48 k-points, spin-polarised, 5 steps): 12 s on 16 vCPUs (AMD EPYC).", "PBEsol+U single point with band energies, 2 runs (20 atoms, 200 k-points, spin-polarised): 17 s (bands at 26 k-points) and 21 s (bands at 116 k-points) on 16 vCPUs (AMD EPYC).", "PBEsol+U DFPT permittivity and Born charges with their ground state (20 atoms, 72 k-points, further k-points of its own for the field's response, spin-polarised): 51 s on 16 vCPUs (AMD EPYC).", "phonopy, phonon spectrum and thermal properties from given force constants (20 atoms): 6 s on 4 vCPUs (AMD EPYC).", "phonopy, phonon density of states from given force constants (20 atoms): 3 s on 4 vCPUs (AMD EPYC).", "phonopy, phonon dispersion from given force constants (20 atoms): 2 s on 4 vCPUs (AMD EPYC).", "Together these used 27 vCPU-hours."]}}